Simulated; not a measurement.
{"formula": "BaSb2O6", "space_group": "P-31m", "property": "point defect", "of": {"defect": "W on Sb's site"}, "method": {"name": "HSE06 supercell at one k-point, with the atoms held where r²SCAN left them after a search in PBEsol, and corrected for its size", "program": "VASP 6.6.1, with our DFT code for the band gap and the permittivities, and pydefect 0.10.1 for the correction", "known_error": "Twenty donors' levels were 0.13 eV from measured ones on average, but the eight deeper than 0.1 eV were 0.3 off and the worst 1.2."}, "notes": ["Charges from +1 to −1 were calculated, in a supercell of 72 atoms whose images lie 10.6 Å apart. There, at one mean-value k-point, away from Γ, VASP relaxed ten defect structures with PBEsol, and then, with r²SCAN, the best at each charge that the defect held. A relaxation stops, often at its first step in the second functional, once it is predicted to gain under 4 meV more in the first or 8 meV in the second, and that gain is counted. One that runs out of steps may have up to 50 meV left. The size correction (after Kumagai and Oba) uses a static permittivity of 7.7 to 10.1 by axis.", "Where W has a partly filled d or f shell, its levels are less sure, since its structures and spins come from semilocal functionals, and a hybrid too can misplace such a shell.", "Only the nearest neighbours are listed, so longer bonds may be left out.", "The remaining notes are on the crystal's structure and ground state.", "The gap in r²SCAN is typically 20 to 30% too narrow, by our tests."], "caution": "Some of these results are doubtful; see the notes after them.", "values": {"host_band_gap_eV": 4.83, "stable_charges": [1, 0], "transition_levels": [{"charges": "+1/0", "above_valence_band_eV": 3.47, "below_conduction_band_eV": 1.36}]}, "structure": {"cell": {"a": 5.323, "c": 5.808}, "sites": [["Ba", "1a", 0, 0, 0], ["Sb", "2d", "1/3", "2/3", 0.5], ["O", "6k", 0.3851, 0, 0.6928]], "relaxed_in": "r²SCAN", "starting_structure": "a measured one from the Crystallography Open Database"}, "ground_state": {"method": "r²SCAN", "program": "our DFT code", "energy_above_hull_meV_per_atom": 0, "magnetic_order": "none"}, "notes_on_the_results": {"notes": ["VASP then ran HSE06 on three of the defect's structures and on the perfect cell, with the atoms held. Those are the states that were stable in r²SCAN or might become so, with any other spin that lay lowest in PBEsol but that neither of the two could hold, and the hybrid hasn't tested any other charge. The valence-band top is the perfect cell's highest level, moved by r²SCAN's step from its k-point to the true top, and the gap of 4.8 eV is HSE06's by our DFT code. These values leave out spin–orbit coupling, which hardly changes the ground state's gap.", "As the Fermi level rises through the gap, the defect's charge goes from +1 to 0. (+1/0) lies 3.47 eV above the valence-band top and 1.36 eV below the conduction-band bottom. No negative state was found to be stable in the gap (though the crossing (0/−1) lies only 0.23 eV inside the conduction band).", "Counting from the valence-band top, the study from r²SCAN's energies, in the same gap, has (+1/0) at 3.65 eV.", "At a charge of +1, it has 6 O at 1.93 Å, where Sb had 6 O at 2.00 Å. At a charge of 0, with one unpaired electron and 84% of the atoms' spin on one W, it has 6 O at 1.97 Å, where Sb had 6 O at 2.00 Å.", "HSE06 often makes so wide a gap too narrow, by a few tenths of an eV or, in the widest, by over 2 eV, so levels may lie further from one edge or both than is given, and one just inside the true gap may be missed.", "The remaining notes are on the crystal's structure and ground state.", "Learned potentials relaxed some other structures of this formula and put them higher, and DFT didn't calculate them, so one may still be lower."]}, "run_times": {"this_property": ["Our DFT code, r²SCAN single point (9 atoms, 81 k-points): 6 s on 4 vCPUs (AMD EPYC).", "Our DFT code, HSE06 single point with band energies (9 atoms, 4×4×4 k-mesh, bands at 2 k-points): 26 s on 16 vCPUs (AMD EPYC).", "Our DFT code, r²SCAN single point with band energies (9 atoms, 180 k-points, bands at 4 k-points): 10 s on 4 vCPUs (AMD EPYC).", "Our DFT code, r²SCAN DFPT Γ-point phonons, permittivity and Born charges with their ground state (9 atoms, 81 k-points, further k-points of its own for the field's response): 18 s on 16 vCPUs (AMD EPYC).", "pydefect, finite-size charge corrections, 11 runs: 2 to 4 s each on 4 vCPUs (AMD EPYC), summing to 34 s.", "Its runs, timed or not, include those on the perfect crystal, and the semilocal search for the defect's structures."]}}